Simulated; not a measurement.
{"formula": "Fe3Ga", "space_group": "Fm-3m", "property": "the elastic constants, and the bulk, shear and Young's moduli, in HSE06+D3", "method": {"name": "small strains in HSE06, starting from the crystal as relaxed in HSE06+D3", "program": "dft", "run_in": "HSE06+D3", "in_general": "The crystal is relaxed in HSE06, with D3 dispersion if its ground state is in HSE06+D3 or has layers, chains or molecules, and strained slightly along each independent direction, in its magnetic order. Each cell's atoms are relaxed on a coarse k-mesh, and r²SCAN's change of stress on a fine one corrects for that, except in magnetic, correlated or nearly gapless insulators. The moduli are Hill's means at 0 K. The DFT code relaxes the crystal and each strained cell's atoms, and gives the stresses. Our own scripts combine them and fit the constants.", "caveats": ["Those differ slightly, which adds to the error of any difference between the runs, and can by itself fail a check.", "Fe–Ga crystals of this composition are usually body-centred cubic, and only partly ordered. This is their fully ordered form, in Fm-3m, with the same cubic axes."]}, "caution": "Some of these results are doubtful; see the notes after them.", "values": {"bulk_modulus_in_HSE06+D3_in_GPa": null, "shear_modulus_in_HSE06+D3_in_GPa": null, "Young's_modulus_in_HSE06+D3_in_GPa": null}, "structure": {"cell": {"a": 5.83}, "sites": [["Fe", "4a", 0, 0, 0], ["Fe", "8c", 0.25, 0.25, 0.25], ["Ga", "4b", 0.5, 0.5, 0.5]], "relaxed_in": "HSE06+D3", "starting_structure": "a calculated one from the Materials Project"}, "notes_on_the_results": {"notes": ["There are no reliable elastic constants in HSE06+D3. A strained cell lies 3.5 meV per atom lower than it would if its stress were linear in the strain, so the stresses give no reliable elastic constants. That can happen where a strain lets an open shell's orbitals or spins settle into another state, or where the crystal is near an instability.", "A linear fit to the stresses all the same gives, in GPa, C₁₁ = −6.4, C₁₂ = 233, C₄₄ = 13.4 (atoms relaxed under strains of about 2%). By those the crystal would be mechanically unstable. These numbers may be far off, and don't count as results."]}, "run_times": {"this_calculation": ["r²SCAN+rVV10 relaxation in a fixed cell for the elastic constants, 3 runs (4 atoms, 18×18×18 k-mesh, spin-polarised): from 12 s (1 step) to 97 s (3 steps) on 16 vCPUs (AMD EPYC), summing to 3.3 min.", "HSE06+D3 relaxation in a fixed cell for the elastic constants, 3 runs (4 atoms, 432 k-points, spin-polarised): from 50 s (1 step) to 6.8 min (4 steps) on 16 vCPUs, summing to 12 min.", "r²SCAN+rVV10 single point for the elastic constants, 5 runs (4 atoms, spin-polarised): from 8 s (432 k-points) to 14 s (9×9×9 k-mesh) on 4 vCPUs (Intel Xeon), summing to 59 s.", "r²SCAN+rVV10 single point for the elastic constants (4 atoms, 18×18×18 k-mesh, spin-polarised): 52 s on 4 vCPUs (Intel Xeon).", "r²SCAN+rVV10 single point for the elastic constants, 2 runs (4 atoms, 18×18×18 k-mesh, spin-polarised): 36 s each on 16 vCPUs (AMD EPYC).", "HSE06+D3 single point for the elastic constants, 2 runs (4 atoms, 9×9×9 k-mesh, spin-polarised): 3.5 to 5.0 min each on 16 vCPUs.", "Together these used 6.8 vCPU-hours."]}}